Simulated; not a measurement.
{"property": "XPS core-level shifts at a defect", "host": "bixbyite In₂O₃", "formula": "In2O3", "space_group": "Ia-3", "defect": "Al on a site of In next to Si on a site of In", "symbol": "Al_In–Si_In(+1)", "charge": 1, "series": ["Core-level shifts of Al in bixbyite In₂O₃", "Core-level shifts of Si in bixbyite In₂O₃", "Core-level shifts of the host's atoms around a guest on a site of In next to Si on a site of In in bixbyite In₂O₃"], "method": "Every value is calculated by DFT, and not measured, in the plane-wave PAW program VASP 6.6.1. The cell has 160 sites, on a lattice from r²SCAN in our DFT code, with one mean-value k-point, a cutoff of 410 eV and the PAW files Al_GW, In_d, O and Si_GW. The start is the lowest state of this charge in an earlier search of many sites, shapes and spins, in r²SCAN and HSE06. Its relaxation is in the meta-GGA r²SCAN, as a closed shell. That state's bonds, charges and core levels are used to choose at most three atoms, within 5.5 Å of the defect. On that structure, r²SCAN, the screened hybrid HSE06 and the GGA PBEsol give each one's binding energy as the difference of two total energies (ΔSCF), without and with a whole core hole. Its electron leaves the cell, the valence electrons relax, and the atoms and the other core electrons are held. The hole has no spin, and there is no spin–orbit coupling. Such an energy holds a constant of the PAW file, so only its shift is given, from a reference in the same supercell. Our own code aligns each cell with the perfect one by its far atoms' core levels, and takes out the potential of a charged defect's images, as Kumagai and Oba's point charges (Phys. Rev. B 89, 195205) in the crystal's calculated static permittivity. Bader charges are from critic2, with the smooth valence density summed in the whole density's basins, so they can differ from all-electron ones. The warm-ups start from neutral atoms' density, which in a charged cell draws a harmless warning from VASP's mixer (BRMIX).", "definitions": "A positive shift is to a higher binding energy. It's that between two peaks of one sample, with one Fermi level, in the limit of few defects. A defect that moves the Fermi level also moves all the peaks together, which isn't counted. A charged defect's own potential is counted, with no screening by free carriers or by a nearby defect of the other sign. The initial-state part is from the Kohn–Sham core level in the ground state, and the screening part is the rest, which is negative where the electrons screen the hole better than at the reference. The final state is the one that an SCF with a closed shell reached, and there are no satellites, widths or intensities. Few atoms lie beside a dilute defect, so a shift doesn't show that its peak could be seen. A small v is a vacancy.", "lab_check": "This method missed its lab check, whose mark was a mean miss of 25%. On 36 shifts of a host's atom with one or two known bonds changed, r²SCAN's mean miss was 0.63 eV, or 56% of the measured shifts' mean size (59% in HSE06 and 52% in PBEsol). Of the 34 that were measured at 0.3 eV or more, it gave 33 the right sign and 1 almost no shift, but it gave the smaller shift of Si–H in silicon the wrong sign. All are lines of O, C, Si, Ge or As, so no metal's line was checked, and none was measured at a lone defect in a bulk crystal. They are of the same bond at a surface, at an interface or in a film, where its strain, screening and charge differ. Our shift was too large in 13 of the 14 where our defect was charged (mostly O–H), and too small in 15 of the 22 where it was neutral. On 6 shifts between two forms of a guest, mostly in heavily doped or implanted samples, r²SCAN's mean miss was 2.55 eV (89%), with every sign right. Most of that miss is from two shifts in SiO₂ between forms of opposite charge, which it made about 2.5 times too large.", "known_error": "In our tests in r²SCAN, a cell about twice as large moved 35 shifts at 16 charged defects by a mean 0.02 eV (1.5% of their mean size) and at most 0.08, and 12 shifts at 6 neutral ones by a mean 0.04 eV (6%) and at most 0.15, at a deep defect in silicon. A cutoff of 600 eV with harder PAW files for the light elements moved 20 shifts by a mean 0.01 eV (0.7%). Like atoms' core levels in the perfect cells differ by up to 0.04 eV, and mostly by under 0.01, so a shift of under 0.1 eV means little. Searching 61 defects again, with three times the random moves, found a lower state at 7 of their 183 stable charges (4%).", "notes": ["In our tests on a few gas molecules, the frozen core of this PAW file for Al put two Al 2p shifts a mean 0.15 eV (12%) off all-electron ΔSCF's in PySCF.", "In our tests on a few gas molecules, the frozen core of this PAW file for Si made Si 2p shifts about 10% larger than all-electron ΔSCF's in PySCF with bonds to F or Cl, and about 20% with bonds to O."], "lines": [{"line": "Al 2p", "atom": "Al1", "which": "the defect's own Al", "neighbours_in_r²SCAN": "5 O at 1.84 to 1.96 Å", "Bader_charge_in_r²SCAN_e": 2.5, "against": "the line of Al_In(0) in the same crystal", "shift_eV": {"r²SCAN": 0.13, "HSE06": 0.15, "PBEsol": 0.15}, "agreement_between_methods": "The three methods agree on the sign. They span 0.02 eV, or 14% of their mean size.", "parts_in_r²SCAN_eV": {"initial_state": 0.1, "screening": 0.03}, "alignment_and_images_included_in_r²SCAN_eV": 0.21, "reference_sites_in_r²SCAN": [{"neighbours": "6 O at 1.98 to 1.99 Å", "Bader_charge_e": 2.52}]}, {"line": "Si 2p", "atom": "Si2", "which": "the defect's own Si", "neighbours_in_r²SCAN": "4 O at 1.66 to 1.69 Å", "Bader_charge_in_r²SCAN_e": 3.16, "against": "the line of Si_In(+1) in the same crystal", "shift_eV": {"r²SCAN": -0.56, "HSE06": -0.59, "PBEsol": -0.56}, "agreement_between_methods": "The three methods agree on the sign. They span 0.03 eV, or 5% of their mean size.", "parts_in_r²SCAN_eV": {"initial_state": -0.87, "screening": 0.31}, "alignment_and_images_included_in_r²SCAN_eV": -0.09, "reference_sites_in_r²SCAN": [{"neighbours": "6 O at 1.86 Å", "Bader_charge_e": 3.18}]}, {"line": "O 1s", "atom": "O5", "which": "the O whose bonds the defect changes most, or one of several such, which is on or near a site of its own, 1.7 Å from the nearest part of the defect", "neighbours_in_r²SCAN": "1 Si at 1.69 Å and 2 In at 2.36 to 2.47 Å", "Bader_charge_in_r²SCAN_e": -1.49, "against": "the line of O in the perfect crystal", "shift_eV": {"r²SCAN": 0.77, "HSE06": 0.75, "PBEsol": 0.67}, "agreement_between_methods": "The three methods agree on the sign. They span 0.10 eV, or 14% of their mean size.", "parts_in_r²SCAN_eV": {"initial_state": 0.44, "screening": 0.33}, "alignment_and_images_included_in_r²SCAN_eV": 0.13, "reference_sites_in_r²SCAN": [{"neighbours": "4 In at 2.13 to 2.23 Å", "Bader_charge_e": -1.29}]}], "structure_in_r²SCAN": {"shape": "One Al lies 0.33 Å from a 6-fold site of In, with 5 O at 1.84 to 1.96 Å. One Si lies 0.34 Å from a 6-fold site of In, with 4 O at 1.66 to 1.69 Å. Those two atoms are 3.84 Å apart. The site of In that holds Al is of kind 1 of 2, which has 6 O at 2.18 Å in the perfect crystal. The site of In that holds Si is of kind 2 of 2, which has 6 O at 2.13 to 2.23 Å in the perfect crystal.", "largest_force_eV_per_Å": 0.04, "triplet_above_the_closed_shell_at_this_structure_and_k_point_eV": 2.21, "nearest_and_most_shifted_atoms": {"columns": "atom, x, y and z (Å from the defect's middle), Bader charge (e), and initial-state shift (eV; Al 2p, In 3d, O 1s and Si 2p) from its own site in the perfect crystal, or for one of the defect's own atoms from its reference", "rows": ["Al1 -1.367 -0.145 1.344 +2.50 +0.10", "Si2 1.367 0.145 -1.344 +3.16 -0.87", "O3 0.687 1.236 -0.288 -1.50 +0.05", "O4 2.458 0.956 -2.338 -1.48 +0.67", "O5 0.552 -0.931 -2.367 -1.49 +0.44", "O6 2.383 -0.788 -0.361 -1.48 +0.72", "O7 -0.514 -1.304 0.196 -1.39 -0.48", "O8 -2.603 -1.243 2.155 -1.41 +0.13", "O9 -2.308 0.859 -0.027 -1.39 +0.25", "O10 -1.975 1.311 2.502 -1.39 +0.10", "O11 0.017 -0.735 2.603 -1.39 +0.01", "O12 -0.294 1.684 -2.734 -1.27 -0.36", "In13 -1.171 -2.453 3.429 +1.93 +0.27", "In14 -3.358 0.052 3.781 +1.93 +0.23", "In15 1.234 -2.036 1.188 +1.93 +0.31", "In16 -3.611 2.220 1.270 +1.92 +0.29", "In17 3.869 0.088 1.222 +1.94 +0.48", "In18 1.409 2.895 1.141 +1.93 +0.48", "In19 1.401 -2.759 -3.797 +1.91 +0.63", "O20 -2.432 -0.859 -2.448 -1.27 +0.47", "O21 0.177 -3.844 -2.390 -1.27 +0.51"]}, "references": {"Al_In(0)": "One Al lies on a 6-fold site of In, with 6 O at 1.98 to 1.99 Å. The site of In that holds Al is of kind 1 of 2, which has 6 O at 2.18 Å in the perfect crystal.", "Si_In(+1)": "One Si lies on a 6-fold site of In, with 6 O at 1.86 Å. The site of In that holds Si is of kind 1 of 2, which has 6 O at 2.18 Å in the perfect crystal."}, "primitive_cell_Å": ["5.0785 5.0785 5.0785", "5.0785 -5.0785 -5.0785", "-5.0785 5.0785 -5.0785"], "supercell_matrix": [[-1, 1, 0], [-1, -1, -2], [-1, -2, -1]], "nearest_image_Å": 14.4}, "run_times": ["r²SCAN relaxation in VASP, with core levels and a triplet's single point, 3 runs (160 atoms): 764 to 2,383 s each on 16 vCPUs (AMD EPYC).", "r²SCAN relaxation of the perfect cell in VASP, with core levels and Bader charges (160 atoms): 545 s on 16 vCPUs (AMD EPYC).", "r²SCAN single point in VASP, and its Bader charges in critic2, 4 runs (160 atoms): 360 to 965 s each on 16 vCPUs (AMD EPYC).", "r²SCAN single points without a core hole and with each, in VASP, from a semilocal warm-up, 4 runs (160 atoms): 712 to 3,515 s each on 16 vCPUs (AMD EPYC, Intel Xeon).", "HSE06 single point without a core hole, in VASP, from a semilocal warm-up, 4 runs (160 atoms): 1,614 to 2,853 s each on 16 vCPUs (AMD EPYC, Intel Xeon).", "HSE06 single point with a core hole, in VASP, from a semilocal warm-up, 6 runs (160 atoms): 1,923 to 2,932 s each on 16 vCPUs (AMD EPYC).", "PBEsol single points without a core hole and with each, in VASP, from a semilocal warm-up, 4 runs (160 atoms): 420 to 1,112 s each on 16 vCPUs (AMD EPYC).", "PBEsol single point without a core hole, in VASP, from a semilocal warm-up (160 atoms): 215 s on 16 vCPUs (AMD EPYC)."]}